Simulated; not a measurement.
{"formula": "Ni5In3Sn2", "space_group": "Cmcm", "property": "Mössbauer parameters", "of": {"nucleus": "119Sn"}, "method": {"name": "r²SCAN", "program": "dft", "known_error": "In our tests its isomer shifts missed 27 measured ones by 0.12 mm/s on average, and its splittings were typically a quarter off, and too large for tin(II)."}, "notes": ["The parameters are for atoms at rest. Velocities are for the γ ray of 23.87 keV. The splitting has the sign of eQVzz, for the excited level's tabulated quadrupole moment Q of −132 mb (Stone, IAEA, INDC(NDS)-0833, 2021). A site's number counts its element's sites in the structure's order.", "The isomer shift is against CaSnO₃ or SnO₂, from the density at the nucleus by a straight line that is fitted to the measured shifts of 27 sites. How well it ranks similar crystals hasn't been tested.", "Spin–orbit coupling is left out, which can move the gradients at and beside In and Sn. In our tests it moved some heavy elements' by next to nothing, and Bi's in Bi₂Se₃ by over half."], "values": {"sites": {"Sn1": {"isomer_shift_mm_per_s": 1.62, "quadrupole_splitting_mm_per_s": 1.49, "Vzz_1e21_V_per_m2": -17.4, "asymmetry": 0.47, "Vzz_axis": "along a"}, "Sn2": {"isomer_shift_mm_per_s": 1.54, "quadrupole_splitting_mm_per_s": 1.38, "Vzz_1e21_V_per_m2": -16.3, "asymmetry": 0.37, "Vzz_axis": "along a"}}, "mean_isomer_shift_mm_per_s": 1.58}, "structure": {"cell": {"a": 4.2, "b": 12.696, "c": 11.949}, "sites": [["Ni", "4c", 0, 0.3381, 0.25], ["Ni", "8f", 0, 0.1564, 0.1372], ["Ni", "8f", 0, 0.4781, 0.6375], ["In", "4a", 0, 0, 0], ["In", "8f", 0, 0.3322, 0.0256], ["Sn", "4c", 0, 0.7086, 0.25], ["Sn", "4c", 0, 0.9642, 0.25]], "relaxed_in": "r²SCAN", "starting_structure": "a guess, made by putting other elements into another crystal's structure, and relaxing or resizing it with learned potentials"}, "ground_state": {"method": "r²SCAN", "program": "dft", "energy_above_hull_meV_per_atom": 39, "magnetic_order": "none"}, "notes_on_the_results": {"notes": ["By Löwdin's projections, Sn1's valence shell holds 1.45 s and 2.89 p electrons, of which the p orbital along the axis of Vzz holds 1.11 electrons, and the two across it 0.89 each on average; Sn2's valence shell holds 1.38 s and 2.94 p electrons, of which the p orbital along the axis of Vzz holds 1.11 electrons, and the two across it 0.91 each on average. These counts move charge from anions to cations, so they compare only between sites with like neighbours, and to about 0.03 electron. In our tests such counts followed large changes of a gradient, but not always those of about 10%. In a few test crystals an s electron was worth about +3.6 mm/s of shift, and a p electron −0.4."]}, "run_times": {"this_property": ["r²SCAN single point with electric field gradients, 2 runs (20 atoms): 37 s (288 k-points) and 53 s (600 k-points) on 16 vCPUs (Intel Xeon).", "r²SCAN single point (20 atoms, 288 k-points): 56 s on 16 vCPUs (Intel Xeon).", "Together these used 39 vCPU-minutes."]}}